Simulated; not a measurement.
{"formula": "CdSb", "space_group": "Pbca", "property": "the electronic and static permittivities, Born charges and optical vibrations at Γ", "method": {"name": "the dielectric response, starting from the crystal as relaxed in HSE06+D3", "program": "our DFT code", "as_run": ["Our DFT code calculated the response to a field and the vibrations at Γ by perturbation theory in HSE06+D3, for the relaxed crystal. The force constants come from a coarser k-mesh than usual, and are corrected by the change that r²SCAN shows between the two."], "in_general": "Perturbation theory gives the electronic permittivity and, except in most magnets, the Born charges. Where it can't take the ground state's functional, another stands in. Harmonic vibrations give the ions' part. Against measurements, r²SCAN's electronic permittivity was typically 5% off (HSE06's 2%), at worst 31% high or 66% low, and the top frequency 3%. Across 120 crystals, r²SCAN's static permittivity was typically 4% off below 20, and 21% above. Our DFT code gives the electrons' response and force constants. A repeat uses VASP. Our own scripts take slopes where runs give only forces or Berry phases, impose symmetry and sum rules, find the modes, and apply Gonze and Lee's formulas."}, "notes": ["Our DFT code calculated the response to a field and the vibrations at Γ by perturbation theory in HSE06+D3, for the relaxed crystal. The force constants come from a coarser k-mesh than usual, and are corrected by the change that r²SCAN shows between the two."], "caution": "Some of these results are doubtful; see the notes after them.", "values": {"electronic_permittivity": null, "static_permittivity": null, "refractive_index": null, "birefringence": null, "lowest_optical_vibration_at_Γ_in_cm⁻¹": null, "highest_vibration_at_Γ_without_the_longitudinal_shift_in_cm⁻¹": null, "highest_vibration_at_Γ_with_the_longitudinal_shift_in_cm⁻¹": null}, "structure": {"cell": {"a": 6.369, "b": 8.198, "c": 8.46}, "sites": [["Cd", "8c", 0.0469, 0.1226, 0.134], ["Sb", "8c", 0.1409, 0.5737, 0.896]], "relaxed_in": "HSE06+D3", "starting_structure": "a measured one from the Crystallography Open Database"}, "notes_on_the_results": {"notes": ["This tool's values are printed only as calculated, and are too unsure to count as results. The response to a field didn't converge with the k-points of our usual mesh, and no finer one was run.", "Electronic permittivity ε∞, with the ions held: 16.89 along a, 15.60 along b and 14.38 along c, with a mean of 15.62. Well below the gap and above the vibrations, the mean gives a refractive index of 3.953, and the birefringence is 0.318.", "Born charges in e, as means over directions: Cd +2.19 (principal values +1.69, +2.39 and +2.49), Sb −2.19 (principal values −2.88, −2.61 and −1.08).", "Static permittivity, with the ions free and the cell held: 24.2 along a, 24.6 along b and 20.2 along c, with a mean of 23.0. Of the 7.41 that the ions add to the mean, 2.15 comes from the vibration at 29 cm⁻¹ (kinetic energy 75% Cd and 25% Sb), 1.25 from that at 56 cm⁻¹ (63% Cd and 37% Sb) and 0.73 from that at 47 cm⁻¹ (58% Sb and 42% Cd). The polar vibrations' mean frequency, weighted by what each adds and taken over inverse squares, is 46 cm⁻¹.", "Optical vibrations at Γ, without the longitudinal shift, run from 28 to 186 cm⁻¹, and number 45. The lowest one's kinetic energy is 60% Cd and 40% Sb, and the highest one's 79% Sb and 21% Cd. With the field that a long polar wave brings, the highest frequency in any direction is 188 cm⁻¹, and that vibration's kinetic energy is 52% Cd and 48% Sb."], "on_the_method": {"caveats": ["This tool's values are printed only as calculated, and are too unsure to count as results."]}}, "run_times": {"this_calculation": ["Our DFT code, HSE06+D3 DFPT Γ-point phonons with their ground state (16 atoms, 12 k-points): 7.5 min on 32 vCPUs (AMD EPYC).", "Our DFT code, r²SCAN DFPT Γ-point phonons with their ground state, 2 runs (16 atoms): 81 s (12 k-points) and 8.6 min (96 k-points) on 16 vCPUs (AMD EPYC).", "Our DFT code, HSE06 single point (16 atoms, 24 k-points): 4.8 min on 16 vCPUs (Intel Xeon).", "Our DFT code, HSE06 DFPT permittivity and Born charges with their ground state (16 atoms, 24 k-points): 24 min on 32 vCPUs (AMD EPYC).", "Our DFT code, r²SCAN DFPT permittivity and Born charges with their ground state, 2 runs (16 atoms): 1.7 min (24 k-points) and 17 min (96 k-points, 1,200-point k-mesh for the field's response in a reduced basis) on 16 vCPUs.", "Together these used 26 vCPU-hours."]}}